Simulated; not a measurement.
{"formula": "Mo3Si", "space_group": "Pm-3n", "property": "vacancy", "of": {"defect": "Si vacancy", "charge": 0}, "method": {"name": "r²SCAN supercell, relaxed in a fixed cell", "program": "dft", "known_error": "In 25 pure metals the vacancy's energy was 0.3 eV from the measured one on average and up to 1.1 eV off; no alloy or metallic compound was checked, and of magnetic compounds only two oxides, whose O vacancies were 0.3 and 0.9 eV too high."}, "notes": ["It is in a supercell of 64 atoms that repeats every 9.8 Å.", "In the compound the chemical potential of Si is at most its element's, and wherever it is lower, the vacancy costs less by as much."], "values": {"formation_energy_with_its_atom_put_in_its_element_eV": 3.66, "the_same_with_no_atom_moved_eV": 3.73, "element_as": "Si (space group Fd-3m)", "change_of_net_moment_muB": 0.0}, "structure": {"cell": {"a": 4.885}, "sites": [["Mo", "6c", 0.25, 0, 0.5], ["Si", "2a", 0, 0, 0]], "relaxed_in": "r²SCAN", "starting_structure": "a measured one from the Crystallography Open Database"}, "ground_state": {"method": "r²SCAN", "program": "dft", "energy_above_hull_meV_per_atom": 0, "magnetic_order": "none"}, "notes_on_the_results": {"notes": ["Relaxing moves the nearest atoms: 12 Mo by 0.03 Å inwards on average.", "A learned potential (PET-OMat) gave DFT its first guess, and found no other low minimum by pushing the atoms around this vacancy."]}, "run_times": {"this_property": ["The learned potential PET-OMat, relaxations of a supercell with a vacancy (63 atoms, 1 defect position): 30 s on 16 vCPUs (Intel Xeon).", "r²SCAN relaxation in a fixed cell, 2 runs (3×3×3 k-mesh): 52 s (64 atoms, 3 steps) and 56 s (63 atoms, 4 steps) on 16 vCPUs.", "r²SCAN single point, 4 runs (63 atoms): from 18 s (3×3×3 k-mesh) to 68 s (256 k-points) on 16 vCPUs, summing to 3.3 min.", "r²SCAN single point, 2 runs (8 atoms): 3 s (6×6×6 k-mesh) and 11 s (2,048 k-points) on 4 vCPUs (Intel Xeon).", "Together these used 91 vCPU-minutes.", "Its runs, timed or not, include those on the perfect crystal, but not any shared ones behind its element's energy."]}}